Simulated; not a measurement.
{"series": "Ions by the loss of F from RuOₙF2, in the gas", "what_changes": "the number of O ligands, n", "about": "These values are gathered from the members' own records, and the series may have further members that aren't given here. A pair of members is compared in the methods that have both. The methods disagree on it if two put it in opposite orders, each by more than any stated margin, and it's otherwise too close to tell if one is within that margin. Signs are counted likewise. A percentage is null where the mean size is within the margin. Agreement between methods doesn't show that they're right.", "quantities": [{"quantity": "the threshold at 0 K of dissociative attachment, with the electron on what is lost, in eV", "methods_and_checks": ["A threshold is the least energy that an electron has to bring for the parts at rest, with no barrier or resonance calculated, and a negative one means that the step gives out energy. Single points in PySCF, in a triple-zeta basis with diffuse functions (quadruple zeta for CCSD(T)), on ωB97X-D3(BJ) structures, with a shared spin–orbit shift and, unless the value is vertical, zero-point energy. A member may never have been made. Each ion has the lowest form that any start reached. Other isomers weren't searched for, and may lie lower. Thresholds of attachment aren't checked against measurements."], "members": [{"member": "e⁻ + RuF2 → RuF + F⁻", "ωB97M-V": 1.7, "PBE0-D3(BJ)": 1.93, "r²SCAN-D4": 2.15, "B2GP-PLYP-D3(BJ)": 1.83, "CCSD(T)": 2.0}, {"member": "e⁻ + RuOF2 → RuOF + F⁻", "note": "The methods disagree on the spin of RuOF: the quartet is lower in r²SCAN-D4, by up to 0.03 eV. The relaxed RuOF is taken as the doublet in every method. In the reference determinant of B2GP-PLYP-D3(BJ), RuOF is a mixture of spins (⟨S²⟩ is 0.97, against 0.75 for a pure doublet), which makes B2GP-PLYP-D3(BJ) less sure.", "ωB97M-V": 0.8, "PBE0-D3(BJ)": 0.96, "r²SCAN-D4": 1.26, "B2GP-PLYP-D3(BJ)": 0.92, "CCSD(T)": 0.85}, {"member": "e⁻ + RuO2F2 → RuO2F + F⁻", "ωB97M-V": -0.28, "PBE0-D3(BJ)": -0.16, "r²SCAN-D4": 0.08, "B2GP-PLYP-D3(BJ)": -0.19, "CCSD(T)": -0.28}, {"member": "e⁻ + RuO3F2 → RuO3F + F⁻", "note": "In ωB97M-V, RuO3F2 is a mixture of spins (⟨S²⟩ is 0.54, against 0.00 for a pure singlet), and no energy is corrected for that.", "ωB97M-V": -1.7, "PBE0-D3(BJ)": -1.52, "r²SCAN-D4": -1.01, "B2GP-PLYP-D3(BJ)": -2.3, "CCSD(T)": -1.59}], "agreement": {"margin": 0.05, "all methods": {"on_each_member's_sign": {"agree": 3, "disagree": 1}, "on_each_pair's_order": {"agree": 6, "disagree": 0}}, "PBE0-D3(BJ) against ωB97M-V": {"on_each_member's_sign": {"agree": 4, "disagree": 0}, "on_each_pair's_order": {"agree": 6, "disagree": 0}, "mean_difference": 0.172, "mean_absolute_difference_as_percent_of_the_mean_size": 15.4, "mean_absolute_difference_in_changes_between_members_as_percent_of_their_mean_size": 3.1}, "r²SCAN-D4 against ωB97M-V": {"on_each_member's_sign": {"agree": 3, "disagree": 1}, "on_each_pair's_order": {"agree": 6, "disagree": 0}, "mean_difference": 0.49, "mean_absolute_difference_as_percent_of_the_mean_size": 43.7, "mean_absolute_difference_in_changes_between_members_as_percent_of_their_mean_size": 8.9}, "B2GP-PLYP-D3(BJ) against ωB97M-V": {"on_each_member's_sign": {"agree": 4, "disagree": 0}, "on_each_pair's_order": {"agree": 6, "disagree": 0}, "mean_difference": -0.065, "mean_absolute_difference_as_percent_of_the_mean_size": 21.0, "mean_absolute_difference_in_changes_between_members_as_percent_of_their_mean_size": 19.7}, "CCSD(T) against ωB97M-V": {"on_each_member's_sign": {"agree": 4, "disagree": 0}, "on_each_pair's_order": {"agree": 6, "disagree": 0}, "mean_difference": 0.115, "mean_absolute_difference_as_percent_of_the_mean_size": 10.3, "mean_absolute_difference_in_changes_between_members_as_percent_of_their_mean_size": 8.5}}}, {"quantity": "the threshold at 0 K of dissociative ionisation, in eV", "methods_and_checks": ["A threshold is the least energy that an electron has to bring for the parts at rest, with no barrier or resonance calculated, and a negative one means that the step gives out energy. Single points in PySCF, in a triple-zeta basis with diffuse functions (quadruple zeta for CCSD(T)), on ωB97X-D3(BJ) structures, with a shared spin–orbit shift and, unless the value is vertical, zero-point energy. A member may never have been made. Each ion has the lowest form that any start reached. Other isomers weren't searched for, and may lie lower. The check that follows covers only the members that are marked as within it. On 16 measured thresholds of dissociative ionisation (of halomethanes, three hydrides and three carbonyls), ωB97M-V is off by a mean of 0.25 eV (2.1%), which passes the limit of 3% that was set beforehand, as do its trends."], "members": [{"member": "e⁻ + RuF2 → RuF⁺ + F + 2 e⁻", "ωB97M-V": 13.35, "PBE0-D3(BJ)": 13.36, "r²SCAN-D4": 13.6, "B2GP-PLYP-D3(BJ)": 13.4, "CCSD(T)": 13.48}, {"member": "e⁻ + RuOF2 → RuOF⁺ + F + 2 e⁻", "ωB97M-V": 13.25, "PBE0-D3(BJ)": 13.35, "r²SCAN-D4": 13.75, "B2GP-PLYP-D3(BJ)": 13.21, "CCSD(T)": 13.32}, {"member": "e⁻ + RuO2F2 → RuO2F⁺ + F + 2 e⁻", "note": "The double hybrid lies 1.14 eV outside the other functionals' range for this value. Either side may be wrong, as where one determinant describes a species badly. The singlet of RuO2F⁺ lies too close to its triplet to be sure of its spin. Its own record has more doubts.", "ωB97M-V": 14.03, "PBE0-D3(BJ)": 13.86, "r²SCAN-D4": 13.95, "B2GP-PLYP-D3(BJ)": 15.17, "CCSD(T)": 14.1}, {"member": "e⁻ + RuO3F2 → RuO3F⁺ + F + 2 e⁻", "note": "ωB97M-V is 0.50 eV from CCSD(T) for this value, so the main value is unsure. The double hybrid lies 2.02 eV outside the other functionals' range for this value. Either side may be wrong, as where one determinant describes a species badly. Its own record has more doubts.", "ωB97M-V": 12.26, "PBE0-D3(BJ)": 12.16, "r²SCAN-D4": 12.37, "B2GP-PLYP-D3(BJ)": 10.14, "CCSD(T)": 11.76}], "agreement": {"margin": 0.05, "all methods": {"on_each_member's_sign": {"agree": 4, "disagree": 0}, "on_each_pair's_order": {"agree": 5, "disagree": 1}}, "PBE0-D3(BJ) against ωB97M-V": {"on_each_member's_sign": {"agree": 4, "disagree": 0}, "on_each_pair's_order": {"agree": 5, "disagree": 0, "too_close_to_tell": 1}, "mean_difference": -0.04, "mean_absolute_difference_as_percent_of_the_mean_size": 0.7, "mean_absolute_difference_in_changes_between_members_as_percent_of_their_mean_size": 17.0}, "r²SCAN-D4 against ωB97M-V": {"on_each_member's_sign": {"agree": 4, "disagree": 0}, "on_each_pair's_order": {"agree": 5, "disagree": 1}, "mean_difference": 0.195, "mean_absolute_difference_as_percent_of_the_mean_size": 1.8, "mean_absolute_difference_in_changes_between_members_as_percent_of_their_mean_size": 34.8}, "B2GP-PLYP-D3(BJ) against ωB97M-V": {"on_each_member's_sign": {"agree": 4, "disagree": 0}, "on_each_pair's_order": {"agree": 6, "disagree": 0}, "mean_difference": -0.242, "mean_absolute_difference_as_percent_of_the_mean_size": 6.3, "mean_absolute_difference_in_changes_between_members_as_percent_of_their_mean_size": 182.4}, "CCSD(T) against ωB97M-V": {"on_each_member's_sign": {"agree": 4, "disagree": 0}, "on_each_pair's_order": {"agree": 6, "disagree": 0}, "mean_difference": -0.0575, "mean_absolute_difference_as_percent_of_the_mean_size": 1.5, "mean_absolute_difference_in_changes_between_members_as_percent_of_their_mean_size": 34.9}}}, {"quantity": "the threshold at 0 K of dissociative attachment, with the electron on what remains, in eV", "methods_and_checks": ["A threshold is the least energy that an electron has to bring for the parts at rest, with no barrier or resonance calculated, and a negative one means that the step gives out energy. Single points in PySCF, in a triple-zeta basis with diffuse functions (quadruple zeta for CCSD(T)), on ωB97X-D3(BJ) structures, with a shared spin–orbit shift and, unless the value is vertical, zero-point energy. A member may never have been made. Each ion has the lowest form that any start reached. Other isomers weren't searched for, and may lie lower. Thresholds of attachment aren't checked against measurements."], "members": [{"member": "e⁻ + RuF2 → RuF⁻ + F", "ωB97M-V": 3.91, "PBE0-D3(BJ)": 3.9, "r²SCAN-D4": 3.99, "B2GP-PLYP-D3(BJ)": 3.86, "CCSD(T)": 3.77}, {"member": "e⁻ + RuOF2 → RuOF⁻ + F", "note": "The methods disagree on the spin of RuOF⁻: in CCSD(T) the singlet, at the neutral's structure, is 0.15 eV below the relaxed quintet that is given, in electronic energy. The methods disagree on the spin of RuOF⁻: the singlet is lower in ωB97M-V, by up to 0.02 eV. The relaxed RuOF⁻ is taken as the quintet in every method. CCSD(T) is unsure, since its triples move it by 0.68 eV for this value. Its own record has more doubts.", "ωB97M-V": 2.2, "PBE0-D3(BJ)": 2.04, "r²SCAN-D4": 2.39, "B2GP-PLYP-D3(BJ)": 2.4, "CCSD(T)": 2.3}, {"member": "e⁻ + RuO2F2 → RuO2F⁻ + F", "ωB97M-V": -0.15, "PBE0-D3(BJ)": 0.06, "r²SCAN-D4": 0.61, "B2GP-PLYP-D3(BJ)": 0.26, "CCSD(T)": 0.0}, {"member": "e⁻ + RuO3F2 → RuO3F⁻ + F", "note": "ωB97M-V is 0.47 eV from CCSD(T) for this value, so the main value is unsure. In ωB97M-V, RuO3F2 is a mixture of spins (⟨S²⟩ is 0.54, against 0.00 for a pure singlet), and no energy is corrected for that.", "ωB97M-V": -2.07, "PBE0-D3(BJ)": -1.84, "r²SCAN-D4": -0.99, "B2GP-PLYP-D3(BJ)": -2.44, "CCSD(T)": -1.59}], "agreement": {"margin": 0.05, "all methods": {"on_each_member's_sign": {"agree": 3, "disagree": 1}, "on_each_pair's_order": {"agree": 6, "disagree": 0}}, "PBE0-D3(BJ) against ωB97M-V": {"on_each_member's_sign": {"agree": 3, "disagree": 1}, "on_each_pair's_order": {"agree": 6, "disagree": 0}, "mean_difference": 0.0675, "mean_absolute_difference_as_percent_of_the_mean_size": 7.3, "mean_absolute_difference_in_changes_between_members_as_percent_of_their_mean_size": 6.9}, "r²SCAN-D4 against ωB97M-V": {"on_each_member's_sign": {"agree": 3, "disagree": 1}, "on_each_pair's_order": {"agree": 6, "disagree": 0}, "mean_difference": 0.527, "mean_absolute_difference_as_percent_of_the_mean_size": 25.3, "mean_absolute_difference_in_changes_between_members_as_percent_of_their_mean_size": 17.6}, "B2GP-PLYP-D3(BJ) against ωB97M-V": {"on_each_member's_sign": {"agree": 3, "disagree": 1}, "on_each_pair's_order": {"agree": 6, "disagree": 0}, "mean_difference": 0.0475, "mean_absolute_difference_as_percent_of_the_mean_size": 12.4, "mean_absolute_difference_in_changes_between_members_as_percent_of_their_mean_size": 12.8}, "CCSD(T) against ωB97M-V": {"on_each_member's_sign": {"agree": 3, "disagree": 0, "too_close_to_tell": 1}, "on_each_pair's_order": {"agree": 6, "disagree": 0}, "mean_difference": 0.147, "mean_absolute_difference_as_percent_of_the_mean_size": 10.4, "mean_absolute_difference_in_changes_between_members_as_percent_of_their_mean_size": 9.4}}}]}